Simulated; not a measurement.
{"formula": "NaNiP3O9", "space_group": "R3", "property": "magnetic ground state among collinear orders", "method": {"name": "r²SCAN+U (U = 2.4 eV on Ni)", "program": "dft", "known_error": "On oxides and halides with a U in our tests, it told rightly whether a magnet has a net moment or is an antiferromagnet in 158 of 184, missed measured ordered moments by 0.3 μB on average, and gave an order to 10 of 11 that really have none. Its competing phases and elements may have used any of our builds. Put on one zero, their energies agreed within 0.13 meV per atom in nine of ten, but about one magnetic run in fifty ended in another state."}, "notes": ["The moments are spins alone, and a site's is that within a sphere whose radius is about 0.4 of its atom's shortest bond.", "In our tests on oxides of divalent Mn or Ni, the gap in r²SCAN with a U was mostly too narrow, by up to 1.8 eV."], "caution": "Some of these results are doubtful; see the notes after them.", "values": {"magnetic_order": "ferromagnetic", "kind_of_order_is_decided_in_this_method": false, "net_moment_μB_per_formula_unit": 2.0, "magnetisation_T": 0.12, "site_moments_μB": {"Ni": 1.74}, "list_of_orders": [{"order": "parallel spins", "energy_meV_per_magnetic_atom": 0}, {"order": "spins opposed in 1/3 of the Ni–Ni pairs at 6.18 Å", "energy_meV_per_magnetic_atom": 0.1}, {"order": "spins opposed in half of the Ni–Ni pairs at 6.18 Å", "energy_meV_per_magnetic_atom": 0.2}, {"order": "spins opposed in 2/3 of the Ni–Ni pairs at 6.18 Å", "energy_meV_per_magnetic_atom": 0.4}, {"order": "spins opposed in all of the Ni–Ni pairs at 6.18 Å", "energy_meV_per_magnetic_atom": 0.6}]}, "structure": {"cell": {"a": 9.985, "c": 6.7}, "sites": [["Na", "3a", 0, 0, 0], ["Ni", "3a", 0, 0, 0.4717], ["P", "9b", 0.1109, 0.7655, 0.3444], ["O", "9b", 0.0608, 0.7158, 0.5699], ["O", "9b", 0.0769, 0.889, 0.2825], ["O", "9b", 0.1864, 0.0636, 0.6569]], "relaxed_in": "r²SCAN+U (U = 2.4 eV on Ni)", "starting_structure": "a calculated one from the Open Quantum Materials Database"}, "ground_state": {"method": "r²SCAN+U", "program": "dft", "energy_above_hull_meV_per_atom": 20}, "notes_on_the_results": {"notes": ["By their coarse meshes of k-points, the list's energies can be several meV off.", "The lowest orders that were compared lie within 1 meV per magnetic atom of each other, so in this method the crystal would order only below about 10 K, if at all, unless other pairs of spins couple more strongly.", "The crystal lies 20 meV per atom above another structure of this formula, one from the Materials Project in space group Pcca.", "The magnetic order is undecided, since the lowest states are too close to rank with confidence. One of them has opposed spins and no net moment, and the values are for another.", "This is the lowest state found from six collinear starts. The list's distances and energies, per Ni, are from rougher runs with fewer k-points, on the structure relaxed from parallel spins. With the full k-points, and relaxed only where that promised a gain, the best other state lies 0.1 meV per Ni higher. The list leaves out the state without moments, which lies at +2974."]}}